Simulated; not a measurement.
{"material": "amorphous Si₄₁Ca₃₀Al₂₉ oxynitride with 29% N", "family": "silicate glasses and oxynitrides", "design": {"base": "Si", "second": "Ca", "second_percent": 30, "third": "Al", "third_percent": 29, "fourth": null, "fourth_percent": 0, "nitrogen": 29}, "nominal_atomic_percent": {"Al": 12.3, "Ca": 12.72, "N": 16.7, "O": 40.89, "Si": 17.39}, "method": "The learned potential PET-MAD-S 1.6 cooled 6 melts of about 99 atoms (starting temperature 3500 to 4300 K) at 76 to 94 K/ps, with its pressure corrected to DFT's, to 45% of their starting temperature, and then to 300 K in a few ps. r²SCAN+rVV10 then relaxed each glass's atoms and volume at 0 K. Springs kept the hot anions from pairing. So fast a quench leaves more disorder than a real glass has, and the composition may really crystallise or unmix. VASP then calculated the cells in r²SCAN+rVV10 at one k-point, without spin. A cell counts as relaxed if no force is over 0.15 eV/Å. A learned potential proposes how the ions follow a strain or a field, and directions in which it slides are pinned. That can leave one cell's modulus a fifth too high. The moduli are Voigt's averages, an upper bound. Neighbours are counted within 1.32 times the cation's usual distance to its three nearest anions, and their means are over the cations. The mean bond length averages each kind of bond's median. The formation energy is from the elements' crystals and molecules, whose runs had their own cutoff and k-meshes, with no correction. The electrons' responses are plain r²SCAN's. The spectrum is of independent electrons on a finer mesh, with the empty bands raised by HSE06's shift. Tauc's line is fitted where α is 30,000 to 200,000 per cm, and no gap is given where it ends well below the cells' lowest transitions. The index is at 633 nm, from ε∞ in a finite field, with that spectrum's dispersion.", "check_against_measurements": {"summary": "Against measurements on dense films and bulk glasses of oxides and oxynitrides, this method's mean error, and its root-mean-square error in a change, were: density 1% low and 5% (45 cases); Young's modulus 18% low and 21% (29 cases); index 1% high and 3% (34 cases); dielectric constant κ 3% low and 37% (76 cases); Tauc gap 13% low and 23% (31 cases, and 1 with no value). Over amorphous materials of all sorts, they were 1% high and 2% for 50 bond lengths, and 1% high and 13% for 53 coordination numbers. No formation energy or thermal conductivity was compared.", "properties": {"density": {"bar": "met", "least_change_taken_as_resolved": "12%"}, "Young's modulus": {"bar": "missed, with an error in a change of 21% (23% among films), against a bar of 11% and 64% for predicting no change", "least_change_taken_as_resolved": "26%"}, "refractive index": {"bar": "missed, with an error in a change of 4.1% among films, against a bar of 3.5% and 19% for predicting no change", "least_change_taken_as_resolved": "7%"}, "dielectric constant κ": {"bar": "missed, with an error in a change of 37% (45% among films), against a bar of 15% and 90% for predicting no change", "least_change_taken_as_resolved": "57%"}, "Tauc gap": {"bar": "missed, with an error in a change of 23%, against a bar of 9% and 39% for predicting no change", "least_change_taken_as_resolved": "26%"}, "mean bond length": {"bar": "missed, with an error in a change of 2.7% among films, against a bar of 2% and 22% for predicting no change", "least_change_taken_as_resolved": "4%"}, "mean coordination number": {"bar": "missed, with an error in a change of 13% (15% among films), against a bar of 10% and 69% for predicting no change", "least_change_taken_as_resolved": "17%"}}}, "density_g_per_cm3": {"mean": 2.878, "standard_error": 0.036, "cells": 6}, "youngs_modulus_gpa": {"mean": 113.401, "standard_error": 6.448, "cells": 6}, "refractive_index": {"mean": 1.75, "standard_error": 0.01, "cells": 4}, "static_dielectric_constant": {"mean": 10.023, "standard_error": 0.795, "cells": 4}, "tauc_gap_ev": {"mean": 5.041, "standard_error": 0.13, "cells": 4}, "mean_coordination": {"mean": 4.653, "standard_error": 0.032, "cells": 6}, "mean_bond_length_angstrom": {"mean": 2.006, "standard_error": 0.01, "cells": 6}, "formation_energy_ev_per_atom": {"mean": -2.617, "standard_error": 0.011, "cells": 6}, "reuss_lower_bound_on_youngs_modulus_gpa": 105.076, "neighbours": {"Al": {"N": {"number": 1.384, "median_distance_angstrom": 1.868}, "O": {"number": 2.685, "median_distance_angstrom": 1.771}}, "Ca": {"N": {"number": 1.48, "median_distance_angstrom": 2.508}, "O": {"number": 4.64, "median_distance_angstrom": 2.411}}, "N": {"Al": {"number": 1.02, "median_distance_angstrom": 1.868}, "Ca": {"number": 1.121, "median_distance_angstrom": 2.508}, "Si": {"number": 1.677, "median_distance_angstrom": 1.71}}, "O": {"Al": {"number": 0.81, "median_distance_angstrom": 1.771}, "Ca": {"number": 1.438, "median_distance_angstrom": 2.411}, "Si": {"number": 1.017, "median_distance_angstrom": 1.649}}, "Si": {"N": {"number": 1.612, "median_distance_angstrom": 1.71}, "O": {"number": 2.388, "median_distance_angstrom": 1.649}}}, "spectrum": {"note": "Near and below the gap it includes the defect states that so fast a quench leaves.", "photon_energy_ev": [4.0, 4.5, 5.0, 5.5, 6.0, 6.5, 7.0, 7.5, 8.0], "epsilon_2": [0.003, 0.018, 0.057, 0.123, 0.302, 0.59, 0.984, 1.438, 1.921]}, "notes_on_the_results": {"remarks": ["HSE06's highest filled and lowest empty levels at Γ, which may be a defect's, lie 4.64, 4.29, 3.92, 3.78 eV apart in the cells. It puts the six levels on each side of the gap 1.02 eV further apart, on average, than r²SCAN does.", "Tauc's line is fitted to the cells' mean r²SCAN spectrum of independent electrons, raised by that much, where α is 30,000 to 200,000 cm⁻¹. α first reaches 10,000 cm⁻¹ at 5.10 eV and 100,000 cm⁻¹ at 6.55 eV.", "The cells' own indices are 1.766, 1.769, 1.737, 1.726, and those cells' mean density is 2.853 g/cm³."]}, "run_times": ["melt and quench on the learned potential PET-MAD-S 1.6 (with VASP's single points, to correct its pressure), 6 runs (97 to 101 atoms): 6,292 to 8,273 s each on 4 vCPUs (AMD EPYC).", "r²SCAN+rVV10 relaxation in VASP, 6 runs (97 to 101 atoms): 165 to 512 s each on 16 vCPUs (AMD EPYC, Intel Xeon).", "r²SCAN response to a field in VASP, 4 runs (97 to 101 atoms): 921 to 1,752 s each on 16 vCPUs (AMD EPYC, Intel Xeon).", "r²SCAN+rVV10 force constants in VASP, 4 runs (97 to 101 atoms): 494 to 1,217 s each on 16 vCPUs (AMD EPYC, Intel Xeon).", "r²SCAN+rVV10 elastic constants in VASP, 6 runs (97 to 101 atoms): 445 to 934 s each on 16 vCPUs (AMD EPYC, Intel Xeon).", "HSE06 levels in VASP, 4 runs (97 to 101 atoms): 94 to 353 s each on 16 vCPUs (AMD EPYC, Intel Xeon).", "r²SCAN optical spectrum in VASP, 4 runs (97 to 101 atoms): 410 to 772 s each on 16 vCPUs (AMD EPYC)."]}